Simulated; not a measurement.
{"material": "Ag(111) on CeO₂(110) (fluorite structure)", "family": "metal films on oxides and halides", "design": {"metal": "Ag(111)", "substrate": "CeO2(110)"}, "interface": "Ag(111) on CeO₂(110) (fluorite structure)", "metal_structure": "fcc", "model": "A clean film on a clean face, at 0 K. It is strained to a common cell with at least six of its atoms to a layer, and never to a smaller one or a multiple of that, even where the two lattices match, so it usually meets the face at many different sites. The work of adhesion is the work to part them, or twice the metal's surface energy if that is less. The contact angle follows from it by the Young–Dupré equation.", "method": "r²SCAN+rVV10 with PAW at 450 eV, in the DFT code. The learned potential PET-MAD searched for the face's reconstruction and the film's placing, and DFT relaxed the lowest that it found, with the ceramic's lower half held and the film's outer layers rigid. There is no dipole correction. Each material's crystal and surface energy, and an insulator's band edges, were calculated once beforehand, and aren't among this design's timed runs.", "check_against_measurements": {"summary": "The work of adhesion was compared with published wetting, mostly read at second hand (Harding 1970, Ogino 1973, Li 1992, Gladkikh 2015, and others). Nearly all is of liquid drops, whose works were divided by 0.78, the median ratio of the liquids' measured tensions to the calculated surface energies. On 46 pairs, changes were 0.73 J/m² off, against 0.84 for predicting none, but changes of substrate alone were no better than predicting none, and Fe, Co and Ni on silica came out about 1 J/m² too low. So the least change is supported only for a change of metal. A single contact angle, fitted to all pairs, does better, at 0.60. Pairs that reacted in the laboratory were left out, though some are allowed here, such as Ti on MgO. The angle was not scored, and the height and the barrier are unchecked. Three pairs that were found later, on Y₂O₃ and BaTiO₃, were missed by 0.4 to 0.6 J/m², and leave those figures nearly as they are. Only 16 of the listed crystals were compared, so the rest are unchecked, as are films of Sb, Bi and compounds.", "properties": {"work of adhesion": {"bar": "missed, with an error in a change of 0.73 J/m² where at most 0.45 was allowed, and 73% of signs right where 80% were needed", "least_change_taken_as_resolved": "0.8 J/m²"}}, "failed": {"a work of adhesion's change between two substrates": "an error in a change of 0.68 J/m², against a bar of 0.45 and 0.60 for predicting no change"}}, "known_limit": "The work to part is the strained film's, while the metal's surface energy is the unstrained one. The contact angle, the cap on the work of adhesion and any interface energy therefore mix the two, and may be biased where the strain changes the film's area by over 5%, as it does in this cell. The size of that bias wasn't calculated.", "warnings": ["There is no Hubbard U, and no spin unless the metal is a magnet, so electrons that pass to the oxide's cations are poorly described."], "work_of_adhesion_J_per_m2": 0.81, "work_to_part_J_per_m2": 0.81, "work_to_part_before_sides_relax_J_per_m2": 0.98, "work_to_part_by_PET_MAD_J_per_m2": 0.6, "given_back_as_sides_relax_J_per_m2": {"film": 0.1, "ceramic": 0.07}, "contact_angle_degrees": 110, "metal_surface_energy_J_per_m2": 1.24, "ceramic_surface_energy_mean_of_both_faces_J_per_m2": 1.46, "first_layer_above_highest_ceramic_atom_angstrom": 2.46, "first_layer_to_nearest_ceramic_atom": {"Ag–Ce": {"least_angstrom": 3.02, "mean_angstrom": 3.32, "film_atoms": 11, "film_atoms_near_the_least": 8, "near_means_within_angstrom": 0.35}, "Ag–O": {"least_angstrom": 2.42, "mean_angstrom": 2.83, "film_atoms": 11, "film_atoms_near_the_least": 6, "near_means_within_angstrom": 0.35}}, "in_the_top_angstrom_of_a_cell_of_the_bare_face": "2 O and 1 Ce", "area_angstrom2": 83.1, "film_principal_strains": [0.0585, -0.0074], "angle_as_laid_between_film_shortest_in_plane_bond_and_face_shortest_repeat_degrees": 19.5, "k_mesh": [3, 3, 1], "electron_barrier_with_HSE06_edges_eV": 1.09, "ceramic_HSE06_gap_on_its_mesh_eV": 3.7, "barrier_range_over_the_middle_atoms_eV": 0.15, "barrier_definition": "The bulk's HSE06 conduction edge, lined up on the electrostatic potential at the slab's middle atoms, less the slab's r²SCAN+rVV10 Fermi level. The range is the span of those atoms' line-ups. That span is between single sites of a thin, relaxed slab, and isn't the mean's error. In 173 test designs the innermost atoms alone moved the mean by at most about 0.25 eV.", "bulk_HSE06_and_r2SCAN_edges_seconds_on_16_CPUs": 5, "structure_relaxed_by_PET_MAD": {"cell_angstrom": [[7.666, 0.0, 0.0], [0.0, 10.842, 0.0], [0.0, 0.0, 28.241]], "elements": ["Ce", "Ce", "Ce", "Ce", "O", "O", "O", "O", "O", "O", "O", "O", "Ce", "Ce", "Ce", "Ce", "O", "O", "O", "O", "O", "O", "O", "O", "Ce", "Ce", "Ce", "Ce", "O", "O", "O", "O", "O", "O", "O", "O", "Ce", "Ce", "Ce", "Ce", "O", "O", "O", "O", "O", "O", "O", "O", "Ce", "Ce", "Ce", "Ce", "O", "O", "O", "O", "O", "O", "O", "O", "Ag", "Ag", "Ag", "Ag", "Ag", "Ag", "Ag", "Ag", "Ag", "Ag", "Ag", "Ag", "Ag", "Ag", "Ag", "Ag", "Ag", "Ag", "Ag", "Ag", "Ag", "Ag", "Ag", "Ag", "Ag", "Ag", "Ag", "Ag", "Ag", "Ag", "Ag", "Ag", "Ag", "Ag", "Ag", "Ag", "Ag", "Ag", "Ag", "Ag", "Ag", "Ag", "Ag", "Ag"], "positions_angstrom": [[1.916, 2.711, 5.626], [1.916, 8.132, 5.626], [5.749, 2.711, 5.626], [5.749, 8.132, 5.626], [0.002, 1.43, 5.5], [0.002, 6.851, 5.5], [3.835, 1.43, 5.5], [3.835, 6.851, 5.5], [0.0, 3.998, 5.504], [0.0, 9.419, 5.504], [3.834, 3.998, 5.504], [3.834, 9.419, 5.504], [0.001, -0.0, 7.311], [0.001, 5.421, 7.311], [3.834, -0.0, 7.311], [3.834, 5.421, 7.311], [1.917, 4.057, 7.382], [1.917, 9.478, 7.382], [5.75, 4.057, 7.382], [5.75, 9.478, 7.382], [1.917, 1.362, 7.381], [1.917, 6.783, 7.381], [5.75, 1.362, 7.381], [5.75, 6.783, 7.381], [1.917, 2.71, 9.304], [1.917, 8.132, 9.304], [5.75, 2.71, 9.304], [5.75, 8.132, 9.304], [0.0, 1.355, 9.305], [0.0, 6.776, 9.305], [3.833, 1.355, 9.305], [3.833, 6.776, 9.305], [0.0, 4.066, 9.305], [0.0, 9.487, 9.305], [3.833, 4.066, 9.305], [3.833, 9.487, 9.305], [7.66, 10.844, 11.319], [7.675, 5.431, 11.281], [3.839, 10.842, 11.31], [3.826, 5.417, 11.278], [1.903, 4.057, 11.224], [1.903, 9.484, 11.265], [5.777, 4.062, 11.24], [5.744, 9.484, 11.252], [1.924, 1.353, 11.265], [1.929, 6.781, 11.219], [5.759, 1.359, 11.243], [5.724, 6.78, 11.233], [1.933, 2.726, 13.016], [1.902, 8.116, 13.015], [5.748, 2.732, 13.007], [5.746, 8.108, 13.009], [7.72, 4.068, 13.197], [7.612, 9.458, 13.209], [3.827, 3.992, 13.091], [3.821, 9.374, 13.196], [7.663, 1.449, 13.2], [7.665, 6.848, 13.075], [3.895, 1.369, 13.186], [3.787, 6.76, 13.178], [2.569, 2.814, 15.966], [7.478, 1.754, 15.649], [4.641, 0.846, 15.585], [3.353, 5.778, 15.415], [0.457, 4.762, 15.482], [5.343, 3.795, 15.906], [4.02, 8.813, 15.713], [1.204, 7.637, 15.942], [6.086, 6.722, 15.863], [1.914, 10.704, 15.772], [6.879, 9.72, 15.628], [4.314, 2.468, 18.127], [1.471, 1.476, 18.107], [6.377, 0.531, 17.96], [4.982, 5.459, 18.101], [2.245, 4.62, 17.976], [7.176, 3.503, 18.005], [5.735, 8.481, 18.032], [2.99, 7.458, 18.042], [7.76, 6.393, 18.118], [3.629, 10.416, 18.048], [0.826, 9.415, 18.085], [6.017, 2.192, 20.388], [3.229, 1.206, 20.388], [0.441, 0.221, 20.388], [6.714, 5.149, 20.388], [3.926, 4.163, 20.388], [1.138, 3.178, 20.388], [7.41, 8.106, 20.388], [4.623, 7.12, 20.388], [1.835, 6.134, 20.388], [5.32, 10.077, 20.388], [2.532, 9.091, 20.388], [2.764, 2.849, 22.741], [7.643, 1.863, 22.741], [4.855, 0.878, 22.741], [3.461, 5.806, 22.741], [0.673, 4.82, 22.741], [5.552, 3.835, 22.741], [4.158, 8.763, 22.741], [1.37, 7.777, 22.741], [6.249, 6.792, 22.741], [2.067, 10.734, 22.741], [6.946, 9.748, 22.741]]}, "structure_relaxed_by_DFT": {"cell_angstrom": [[7.666, 0.0, 0.0], [0.0, 10.842, 0.0], [0.0, 0.0, 28.241]], "elements": ["Ce", "Ce", "Ce", "Ce", "O", "O", "O", "O", "O", "O", "O", "O", "Ce", "Ce", "Ce", "Ce", "O", "O", "O", "O", "O", "O", "O", "O", "Ce", "Ce", "Ce", "Ce", "O", "O", "O", "O", "O", "O", "O", "O", "Ce", "Ce", "Ce", "Ce", "O", "O", "O", "O", "O", "O", "O", "O", "Ce", "Ce", "Ce", "Ce", "O", "O", "O", "O", "O", "O", "O", "O", "Ag", "Ag", "Ag", "Ag", "Ag", "Ag", "Ag", "Ag", "Ag", "Ag", "Ag", "Ag", "Ag", "Ag", "Ag", "Ag", "Ag", "Ag", "Ag", "Ag", "Ag", "Ag", "Ag", "Ag", "Ag", "Ag", "Ag", "Ag", "Ag", "Ag", "Ag", "Ag", "Ag", "Ag", "Ag", "Ag", "Ag", "Ag", "Ag", "Ag", "Ag", "Ag", "Ag", "Ag"], "positions_angstrom": [[1.916, 2.711, 5.626], [1.916, 8.132, 5.626], [5.749, 2.711, 5.626], [5.749, 8.132, 5.626], [0.002, 1.43, 5.5], [0.002, 6.851, 5.5], [3.835, 1.43, 5.5], [3.835, 6.851, 5.5], [0.0, 3.998, 5.504], [0.0, 9.419, 5.504], [3.834, 3.998, 5.504], [3.834, 9.419, 5.504], [0.001, -0.0, 7.311], [0.001, 5.421, 7.311], [3.834, -0.0, 7.311], [3.834, 5.421, 7.311], [1.917, 4.057, 7.382], [1.917, 9.478, 7.382], [5.75, 4.057, 7.382], [5.75, 9.478, 7.382], [1.917, 1.362, 7.381], [1.917, 6.783, 7.381], [5.75, 1.362, 7.381], [5.75, 6.783, 7.381], [1.917, 2.71, 9.304], [1.917, 8.132, 9.304], [5.75, 2.71, 9.304], [5.75, 8.132, 9.304], [0.0, 1.355, 9.305], [0.0, 6.776, 9.305], [3.833, 1.355, 9.305], [3.833, 6.776, 9.305], [0.0, 4.066, 9.305], [0.0, 9.487, 9.305], [3.833, 4.066, 9.305], [3.833, 9.487, 9.305], [7.659, 10.842, 11.303], [7.674, 5.426, 11.262], [3.839, 10.834, 11.304], [3.826, 5.409, 11.261], [1.905, 4.055, 11.214], [1.9, 9.486, 11.265], [5.777, 4.064, 11.224], [5.746, 9.481, 11.242], [1.931, 1.348, 11.262], [1.93, 6.779, 11.216], [5.755, 1.353, 11.238], [5.722, 6.77, 11.221], [1.93, 2.723, 13.0], [1.906, 8.108, 13.005], [5.75, 2.728, 12.99], [5.751, 8.098, 12.988], [7.724, 4.068, 13.196], [7.598, 9.463, 13.241], [3.834, 3.985, 13.088], [3.828, 9.377, 13.213], [7.665, 1.441, 13.208], [7.661, 6.843, 13.086], [3.906, 1.357, 13.226], [3.782, 6.753, 13.202], [2.589, 2.849, 15.948], [7.485, 1.785, 15.644], [4.629, 0.87, 15.558], [3.334, 5.804, 15.413], [0.459, 4.776, 15.472], [5.347, 3.826, 15.88], [4.014, 8.824, 15.677], [1.167, 7.648, 15.925], [6.062, 6.718, 15.843], [1.909, 10.714, 15.748], [6.882, 9.741, 15.582], [4.319, 2.465, 18.069], [1.472, 1.481, 18.044], [6.365, 0.525, 17.918], [4.966, 5.463, 18.059], [2.231, 4.624, 17.95], [7.158, 3.5, 17.974], [5.738, 8.49, 17.966], [2.981, 7.464, 17.986], [7.742, 6.382, 18.067], [3.62, 10.418, 17.999], [0.823, 9.427, 18.033], [6.025, 2.19, 20.293], [3.237, 1.204, 20.293], [0.449, 0.219, 20.293], [6.722, 5.147, 20.293], [3.934, 4.161, 20.293], [1.146, 3.176, 20.293], [7.419, 8.104, 20.293], [4.631, 7.118, 20.293], [1.843, 6.133, 20.293], [5.328, 10.075, 20.293], [2.54, 9.09, 20.293], [2.773, 2.847, 22.646], [7.651, 1.861, 22.646], [4.863, 0.876, 22.646], [3.47, 5.804, 22.646], [0.682, 4.818, 22.646], [5.56, 3.833, 22.646], [4.166, 8.761, 22.646], [1.379, 7.775, 22.646], [6.257, 6.79, 22.646], [2.076, 10.732, 22.646], [6.954, 9.746, 22.646]]}, "run_times": ["search of a film's placings with PET-MAD (104 atoms): 72 s on 16 vCPUs (AMD EPYC).", "r²SCAN+rVV10 relaxation of a slab, 3 runs (60 to 104 atoms): 235 to 1,547 s each on 16 vCPUs (AMD EPYC, Intel Xeon).", "r²SCAN+rVV10 relaxation of a slab, 2 runs (44 atoms): 85 to 132 s each on 16 vCPUs (AMD EPYC, Intel Xeon).", "r²SCAN+rVV10 levels of a slab (104 atoms): 880 s on 16 vCPUs (Intel Xeon)."]}